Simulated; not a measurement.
{"formula": "Sr3W2O9", "space_group": "C2/c", "property": "point defect", "of": {"defect": "interstitial H"}, "method": {"name": "DD-RSH-CAM supercell at one k-point, with the atoms held where r²SCAN left them after a search in PBEsol, and corrected for its size", "program": "VASP 6.6.1, with our DFT code for the band gap and the permittivities, and pydefect 0.10.1 for the correction", "known_error": "This sort of defect wasn't checked systematically, but donors' levels deeper than 0.1 eV were 0.4 eV from measured ones on average, and anion vacancies' 0.2 eV."}, "notes": ["Charges from +1 to −1 were calculated, in a supercell of 84 atoms whose images lie 9.7 Å apart. There, at one mean-value k-point, away from Γ, VASP relaxed eleven defect structures with PBEsol, and then, with r²SCAN, the best at each charge that the defect held. A relaxation stops, often at its first step in the second functional, once it is predicted to gain under 4 meV more in the first or 8 meV in the second, and that gain is counted. One that runs out of steps may have up to 50 meV left. The size correction (after Kumagai and Oba) uses a static permittivity of 20 to 72 by axis.", "Only its likeliest places were calculated, so a lower one may have been missed. Only the nearest neighbours are listed, so longer bonds may be left out.", "The remaining notes are on the crystal's structure and ground state.", "The measured crystal that matches it was made under high pressure, and may be only metastable at normal pressure.", "In a wide-gap oxide of Ti, V, Nb, Ta, Mo or W, the gap in r²SCAN is typically 0 to 15% below the measured edge of absorption, by our tests."], "caution": "Some of these results are doubtful; see the notes after them.", "values": {"host_band_gap_eV": 5.46, "stable_charges": [1, 0, -1], "transition_levels": [{"charges": "+1/0", "above_valence_band_eV": 4.43, "below_conduction_band_eV": 1.02}, {"charges": "0/-1", "above_valence_band_eV": 4.99, "below_conduction_band_eV": 0.46}]}, "structure": {"cell": {"a": 9.666, "b": 5.585, "c": 13.778, "beta": 103.15}, "sites": [["Sr", "4e", 0, 0.2405, 0.25], ["Sr", "8f", 0.1036, 0.2517, 0.5629], ["W", "8f", 0.1988, 0.259, 0.844], ["O", "4e", 0, 0.7472, 0.25], ["O", "8f", 0.1163, 0.2061, 0.0906], ["O", "8f", 0.1202, 0.4829, 0.9124], ["O", "8f", 0.158, 0.0075, 0.4061], ["O", "8f", 0.2441, 0.4295, 0.2614]], "relaxed_in": "r²SCAN", "starting_structure": "a measured one from the Crystallography Open Database"}, "ground_state": {"method": "r²SCAN", "program": "our DFT code", "energy_above_hull_meV_per_atom": 17, "magnetic_order": "none"}, "notes_on_the_results": {"notes": ["VASP then ran DD-RSH-CAM on four of the defect's structures and on the perfect cell, with the atoms held. Those are the states that were stable in r²SCAN or might become so, and the hybrid hasn't tested any other charge. The valence-band top is the perfect cell's highest level, moved by r²SCAN's step from its k-point to the true top, and the gap of 5.5 eV is DD-RSH-CAM's by our DFT code. These values leave out spin–orbit coupling, which narrows the ground state's gap by 0.07 eV. DD-RSH-CAM's share of exact exchange falls from 100% at short range to 23% at long range, which is the inverse of the crystal's electronic permittivity, and is half way between at 0.3 Å. Where a band edge is made of d levels whose shell isn't full, DD-RSH-CAM's gap can be far too wide: by 1 to 3 eV in the monoxides from MnO to NiO (Liu et al., 2020, J. Phys.: Condens. Matter 32, 015502). In our tests it is 0.7 eV too wide in TiO₂, whose shell is empty, and in LiCoO₂, whose cobalt has no moment, it is 6.5 eV where HSE06 gives 4.2.", "As the Fermi level rises through the gap, the defect's charge goes from +1 to 0, then −1. (+1/0) lies 4.43 eV above the valence-band top and 1.02 eV below the conduction-band bottom. (0/−1) lies 4.99 eV above the valence-band top and 0.46 eV below the conduction-band bottom.", "Counting from the valence-band top, the study from r²SCAN's energies, in HSE06's gap of 4.3 eV, has (+1/0) at 3.68 eV; (0/−1) unsettled at 4.08 eV. That puts (+1/0) 0.62 eV below HSE06's conduction-band bottom. That study's energy at a charge of 0 isn't plain r²SCAN's, whose self-interaction tends to spread a carrier. The trapped electron's energy is taken from its orbital, as calculated in the same structure without that carrier.", "At a charge of +1, it has 1 O at 1.00 Å. At a charge of 0, with one unpaired electron and 82% of the atoms' spin on one W, it has 1 O at 0.99 Å. At a charge of −1, it has 1 W at 1.73 Å, 2 O at 2.06 Å and 1 Sr at 2.42 Å, and 2 O atoms have moved 0.7 to 0.8 Å away from it.", "At a charge of −1, DD-RSH-CAM leaves a force of 0.7 eV/Å, net of any in the perfect cell, on an atom, so that state might gain up to some tenths of an eV by relaxing. With self-interaction taken out, the study in r²SCAN traps an electron 0.62 eV from the conduction-band bottom, at a charge of 0. Methods can differ by half an eV or more on such a carrier, even on one structure.", "In the study in r²SCAN, the last electron at a charge of −1 is bound hardly more deeply, if at all, than one that traps itself in the perfect crystal, which gains 0.38 eV with its self-interaction avoided. So it may belong or pass to the host, and that charge may not be stable."]}, "run_times": {"this_property": ["Our DFT code, r²SCAN DFPT permittivity and Born charges with their ground state (28 atoms, 30 k-points, further k-points of its own for the field's response): 34 s on 16 vCPUs (AMD EPYC).", "Our DFT code, RPA@r²SCAN dielectric matrix at one q-point with its ground state (28 atoms, 3 k-points, 1,511 empty bands, 150 eV screening cutoff): 60 s on 16 vCPUs (AMD EPYC).", "Our DFT code, DD-RSH-CAM single point (28 atoms, 15 k-points): 94 s on 16 vCPUs (AMD EPYC).", "Our DFT code, DD-RSH-CAM's screened stand-in single point with band energies (28 atoms, 15 k-points, bands at 5 k-points): 2.9 min on 16 vCPUs (AMD EPYC).", "Our DFT code, r²SCAN single point (28 atoms, 30 k-points): 15 s on 4 vCPUs (Intel Xeon 6975P-C).", "Our DFT code, HSE06 single point with band energies (28 atoms, 15 k-points, bands at 5 k-points): 2.0 min on 16 vCPUs (AMD EPYC).", "Our DFT code, r²SCAN single point with band energies (28 atoms, 54 k-points, bands at 4 k-points): 16 s on 4 vCPUs (AMD EPYC 9R45).", "Our DFT code, r²SCAN DFPT Γ-point phonons, permittivity and Born charges with their ground state (28 atoms, 30 k-points, further k-points of its own for the field's response): 6 s on one H100 GPU.", "Our DFT code, r²SCAN DFPT Γ-point phonons with their ground state (28 atoms, 120 k-points): 3.7 min on 16 vCPUs (Intel Xeon).", "pydefect, finite-size charge corrections, 20 runs: 2 to 7 s each on 4 vCPUs, summing to 67 s.", "Its runs, timed or not, include those on the perfect crystal, and the semilocal search for the defect's structures."]}}